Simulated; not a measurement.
{"fragment": "CH3C", "formula": "C2H3", "face": "Mo(110)", "about": "Part of a network of reactions for the thermal atomic layer deposition of Mo on itself. The slab was cut from the crystal at rev-vdW-DF2's lattice (a = 3.149 Å), and is 6.7 Å thick, with its lowest 50% of atoms held. In rev-vdW-DF2's tests of this slab with Cl, CO and an adatom, a finer k-mesh than the energies' moved an energy of adsorption by up to 0.03 eV (1.5%), a wider cell (where the site was the same) by 0.02 eV (0.8%), and more held layers by 0.02 eV (0.9%), where the percentages are of those energies' mean size. ", "method": "Plane-wave PAW DFT. rev-vdW-DF2 made the structures and vibrations, from starts that learned potentials proposed, and r²SCAN+rVV10, optB88-vdW and RPBE are single points on those structures. optB88-vdW is close kin to rev-vdW-DF2, so their agreement shows little, and RPBE has no dispersion, so it binds large fragments too weakly. A star marks what is adsorbed. Each fragment is alone in its cell on a clean face, where a film that grows is crowded and rough. Energies are electronic, with no zero-point energy unless they say so. The slab is Mo64, with its lowest 32 atoms held, in a cell of 1.12 nm² by 22.5 Å, with a dipole correction. Its k-mesh is 2×2 shifted for structures and 3×3 for energies, which are extrapolated from a Gaussian smearing of 0.2 eV. Each energy had a search for lower electronic states. rev-vdW-DF2's also tested for a magnet, and the other methods have spin only where it found one. Free molecules and solids were relaxed in rev-vdW-DF2 too, in cells and meshes of their own, and each method has one cutoff for them and the slab. Atoms count as bonded within 1.22 times the sum of their covalent radii plus 0.1 Å, and hollows of different stacking aren't told apart. Wavenumbers are with the slab held still, so by the reduced mass the stretch of a bond to one of its atoms is too low, by up to about half where that atom is much the lighter.", "search": "The learned potential PET-MAD relaxed 40 starts, which were made by docking it at random sites. It then tried 16 changes to the lowest. Another learned potential relaxed 96 more starts. DFT relaxed 2 of the proposed structures.", "known_errors": ["Against 9 binding energies of H, O and small molecules on Ru, Rh and Ir, derived from measurements, the mean absolute error was 0.33 eV (29% of the mean size) in rev-vdW-DF2, 0.49 (43%) in r²SCAN+rVV10, 0.33 (29%) in optB88-vdW and 0.29 (25%) in RPBE. In rev-vdW-DF2, all of them were too strong. RPBE's error is mostly that of NH₃ and two alkanes, which it binds too weakly or not at all. In rev-vdW-DF2, 7 differences between them of over 0.2 eV (0.61 on average) were 25% off, and 100% had the right sign. So rev-vdW-DF2 missed our pass mark (0.2 eV and 25%, with differences under 50% off and 85% right in sign). Trends between faces are barely tested. No measured case had a halogen, a precursor or a large ligand, or was on Mo or a compound.", "A random 75 early fragments were searched again, about three times as hard and from another seed. In rev-vdW-DF2 that found a state over 0.1 eV lower (3% of a mean formation energy) in 6 of them, by at most 0.8 eV. The larger ones among them had had about 50 to 65 starts on PET-MAD, where later ones have 112."], "first_starts_that_became_something_else_on_PET-MAD": {"CH2CH*": 1}, "formation_energy_eV": {"reaction": "2 CH4(g) → CH3C* + 2.5 H2(g)", "rev-vdW-DF2": 0.72, "r²SCAN+rVV10": 0.79, "optB88-vdW": 0.74, "RPBE": 1.35, "range": "0.63 eV, 70% of their mean size (0.07 eV without RPBE)", "signs": "agree"}, "in_rev-vdW-DF2": {"bonded": "C to 4 Mo", "bonds_to_the_slab_Å": {"C1–Mo(s)": [2.07, 2.08, 2.48, 2.49]}, "own_bonds_Å": {"C1–C2": 1.52, "C2–H3": 1.1, "C2–H4": 1.1, "C2–H5": 1.1}, "bader_charge_e": -0.87, "bader_charges_e": {"C1": -0.93, "C2": 0.03, "H3": 0.01, "H4": 0.01, "H5": 0.01}, "work_function_eV": {"clean": 4.84, "with_it": 4.63}, "d_band_centre_of_the_bonded_atoms_when_clean_eV": -0.21, "largest_move_of_a_slab_atom_Å": 0.09, "wavenumbers_cm-1": "73 113 122 262 357 456 958 973 1025 1335 1408 1410 2897 2957 2963", "structure_Å": "C1 0.00 0.00 1.30; C2 0.04 0.06 2.82; H3 0.48 -0.87 3.24; H4 0.64 0.91 3.18; H5 -0.97 0.16 3.24; Mo(s) 1.76 -1.24 0.06; Mo(s) 0.95 1.35 0.04; Mo(s) -0.95 -1.34 0.03; Mo(s) -1.75 1.25 0.06"}, "run_times": ["a search for a fragment's poses with the learned potential PET-MAD (69 atoms): 69 s on 16 vCPUs (AMD EPYC).", "relaxations with a learned potential, and not DFT (69 atoms): 11 s on one shared H100.", "rev-vdW-DF2 relaxation of a slab, 3 runs (64 to 69 atoms): 29 to 169 s each on 16 vCPUs (AMD EPYC).", "rev-vdW-DF2 single point on a slab, with a search for lower electronic states, 3 runs (64 to 69 atoms): 19 to 242 s each on 16 vCPUs (AMD EPYC).", "r²SCAN+rVV10 single point on a slab, with a search for lower electronic states, 2 runs (64 to 69 atoms): 115 to 123 s each on 16 vCPUs (AMD EPYC).", "optB88-vdW single point on a slab, with a search for lower electronic states, 2 runs (64 to 69 atoms): 37 to 41 s each on 16 vCPUs (AMD EPYC).", "RPBE single point on a slab, with a search for lower electronic states, 2 runs (64 to 69 atoms): 32 to 34 s each on 16 vCPUs (AMD EPYC).", "rev-vdW-DF2 force constants of an adsorbate by finite differences in the DFT code (69 atoms): 357 s on 16 vCPUs (AMD EPYC)."]}